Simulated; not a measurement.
{"formula": "HfNb3(PO4)6", "space_group": "R3", "property": "band gap", "method": {"name": "HSE06, without phonons or spin–orbit coupling", "program": "dft", "known_error": "In our one test on a magnet of a 4d or 5d metal HSE06's gap was about 2 eV wider than the measured one, and in 44 magnetic insulators of 3d metals it missed by 0.7 eV on average."}, "notes": ["An atomic sphere holds only a third to three quarters of a 4d or 5d ion's spin.", "Coordinates of k are in the reciprocal axes of the conventional cell.", "The remaining notes are on the crystal's structure and ground state.", "r²SCAN can choose the wrong magnetic order, or give one to a crystal that really has none."], "caution": "Some of these results are doubtful; see the notes after them.", "structure": {"cell": {"a": 8.774, "c": 22.265}, "sites": [["Hf", "3a", 0, 0, -0.0001], ["Nb", "3a", 0, 0, 0.2179], ["Nb", "3a", 0, 0, 0.5012], ["Nb", "3a", 0, 0, 0.718], ["P", "9b", 0.0495, 0.3839, 0.776], ["P", "9b", 0.0546, 0.6725, 0.2767], ["O", "9b", 0.0097, 0.8231, 0.5539], ["O", "9b", 0.0253, 0.8305, 0.2674], ["O", "9b", 0.0419, 0.207, 0.0549], ["O", "9b", 0.0408, 0.207, 0.7683], ["O", "9b", 0.1555, 0.472, 0.1196], ["O", "9b", 0.161, 0.7059, 0.6165], ["O", "9b", 0.161, 0.4747, 0.8322], ["O", "9b", 0.1688, 0.7092, 0.3323]], "relaxed_in": "r²SCAN", "starting_structure": "a guess, made by putting other elements into another crystal's structure, and relaxing or resizing it with learned potentials"}, "values": {"band_gap_eV": 0.9, "gap_type": "direct", "valence_top_at": "Γ", "conduction_bottom_at": "Γ", "least_direct_gap_eV": 0.9, "band_gap_with_spin_orbit_eV": null, "sizes_of_the_largest_moments_within_atomic_spheres_μB": {"Nb": 0.47}}, "ground_state": {"method": "r²SCAN", "program": "dft", "energy_above_hull_meV_per_atom": 0, "band_gap_eV": 0.13, "band_gap_with_spin_orbit_eV": 0.12, "magnetic_order": "ferromagnetic"}, "notes_on_the_results": {"notes": ["Both edges belong to the majority spin.", "The valence bands are as high at a point near k = (0.17, 0.17, 0), to within 0.01 eV.", "HSE06 can hold up moments and open a false gap in a compound of a 4d or 5d metal that is really a metal, as many ruthenates and molybdates are.", "HSE06 with spin–orbit coupling isn't set up here for magnets. The change that the coupling makes in r²SCAN would leave a gap of 0.89 eV, but what it does to this partly filled shell there needn't hold in HSE06."]}, "run_times": {"this_property": ["HSE06 single point with band energies, 2 runs (34 atoms, 16 k-points, spin-polarised): 2.7 min (bands at 5 k-points) and 6.8 min (bands at 18 k-points) on 16 vCPUs (AMD EPYC).", "PBEsol+U single point, 2 runs (34 atoms, 9 k-points, spin-polarised): 21 to 24 s each on 4 vCPUs (AMD EPYC).", "PBEsol+U search for the lowest filling of the orbitals (34 atoms, 9 k-points, spin-polarised, light settings): 3.3 min on 4 vCPUs (AMD EPYC).", "HSE06 single point with band energies (34 atoms, 16 k-points, bands at 5 k-points, spin-polarised): 8.0 min on 16 vCPUs (AMD EPYC).", "Together these used 4.9 vCPU-hours."]}}